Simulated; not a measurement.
{"material": "amorphous Hf₈₃Zr₁₇ oxide", "nominal_atomic_percent": {"Hf": 27.67, "O": 66.67, "Zr": 5.67}, "how_its_cells_were_made": "The learned potential PET-MAD-S 1.6 cooled 6 melts of about 101 atoms (starting temperature 4200 to 4400 K) at 93 to 97 K/ps, with its pressure corrected to DFT's, to 45% of their starting temperature, and then to 300 K in a few ps. VASP, in r²SCAN+rVV10 without spin, then relaxed each glass's atoms and volume at 0 K. Springs kept the hot anions from pairing. So fast a quench leaves more disorder than a real glass has, and the composition may really crystallise or unmix.", "cell": "Number 3 of 6. One cell's values scatter about the glass's.", "atoms_in_the_cell": {"Hf": 28, "O": 66, "Zr": 5}, "structure": {"method": "A learned potential's quench, last relaxed in r²SCAN+rVV10 by our DFT code.", "cubic_cell_side_angstrom": 10.747, "positions_angstrom": {"Hf": [[9.75, 5.07, 2.5], [2.09, 9.76, 7.94], [7.11, 9.98, 5.68], [8.59, 5.44, 5.63], [4.13, 3.72, 3.93], [6.78, 4.13, 2.27], [5.26, 4.34, 9.42], [1.44, 1.23, 5.72], [9.75, 10.54, 8.48], [4.86, 9.08, 2.47], [2.47, 10.04, 0.4], [10.02, 8.84, 5.66], [4.69, 1.75, 1.18], [8.15, 9.7, 0.49], [5.46, 7.02, 7.4], [10.73, 7.75, 0.25], [1.17, 4.92, 4.55], [6.4, 7.07, 4.28], [9.76, 3.37, 7.77], [2.33, 6.89, 2.24], [1.37, 2.23, 1.92], [0.04, 9.97, 2.89], [6.34, 2.4, 6.52], [0.39, 6.36, 7.5], [8.56, 5.76, 9.78], [2.85, 8.16, 5.48], [7.54, 1.91, 10.04], [6.08, 7.16, 0.31]], "O": [[5.6, 2.53, 2.89], [0.63, 3.91, 2.65], [0.38, 10.66, 6.89], [5.64, 0.95, 10.27], [3.96, 10.73, 1.89], [9.33, 10.48, 4.36], [8.07, 5.82, 3.59], [6.4, 2.93, 8.43], [2.87, 1.44, 0.31], [7.91, 7.71, 10.44], [8.52, 3.26, 2.72], [7.64, 10.5, 9.33], [6.78, 6.07, 6.12], [4.72, 7.3, 5.47], [2.95, 5.32, 3.4], [5.75, 7.21, 2.36], [3.46, 3.4, 9.18], [9.93, 4.29, 4.55], [0.53, 2.65, 0.26], [4.72, 3.23, 5.85], [0.5, 1.32, 3.75], [6.62, 5.89, 8.99], [3.59, 10.32, 9.27], [10.07, 6.79, 5.73], [8.63, 3.74, 9.72], [10.24, 6.89, 9.22], [4.4, 5.29, 7.77], [1.72, 8.59, 9.78], [8.23, 0.94, 0.87], [5.9, 0.52, 7.1], [7.22, 5.46, 0.82], [0.88, 9.0, 4.43], [9.17, 5.33, 7.67], [2.06, 5.82, 8.46], [9.89, 9.43, 10.12], [6.26, 8.86, 7.19], [0.99, 0.26, 1.47], [5.66, 5.0, 3.7], [2.73, 10.26, 6.01], [0.75, 8.33, 7.15], [2.03, 6.37, 5.74], [0.51, 6.39, 3.12], [6.03, 3.25, 0.41], [1.03, 0.25, 9.29], [5.14, 8.0, 9.36], [9.45, 8.89, 1.84], [6.22, 9.26, 0.9], [8.13, 3.43, 6.12], [5.9, 9.32, 4.16], [3.66, 8.23, 0.87], [0.69, 4.52, 6.55], [3.25, 2.85, 2.29], [1.26, 8.65, 1.68], [0.71, 3.63, 8.68], [8.74, 9.73, 6.97], [3.39, 8.09, 7.56], [1.72, 6.42, 0.4], [2.3, 3.23, 5.01], [3.29, 8.24, 3.49], [10.36, 2.13, 6.12], [2.25, 2.0, 7.36], [8.03, 8.21, 4.98], [7.39, 1.24, 5.11], [9.77, 6.01, 0.77], [9.07, 1.63, 8.55], [4.48, 5.77, 10.69]], "Zr": [[5.6, 10.11, 8.82], [1.75, 2.16, 9.52], [2.66, 4.11, 7.35], [9.18, 2.07, 4.5], [3.12, 7.04, 9.69]]}}, "density": {"method": "The volume that VASP's r²SCAN+rVV10 gave after the learned potential's quench.", "known_error": "It was 4% from the measured density (root mean square) in 45 oxide glasses and dense films.", "g_per_cm3": 8.71}, "thermal_conductivity": {"method": "Calculated by the harmonic theory of Allen and Feldman, in r²SCAN+rVV10 without spin, by our plane-wave PAW DFT code. That relaxed the cell's atoms again at its volume, to 0.003 eV/Å, and found its force constants by perturbation theory, at 500 eV and Γ. They were interpolated to 4×4×4 wavevectors, with the long-ranged forces of the Born charges. A mode's diffusivity sums its couplings to the others by the heat flux, and we gave that sum's delta function a Gaussian's standard deviation of 1.1 meV, which is four spacings of the lower half of the modes. The modes have Bose–Einstein statistics, and the structure is frozen at every temperature. Anharmonicity, the long free paths of sound waves, any electrons' heat and a film's interfaces are left out.", "known_error": "It usually reads low, and it failed its check on films. For about 55 bulk oxide glasses at room temperature, it gave a median 0.8 of the measured value, and 0.65 to 1.1 for eight in ten. About a quarter of those were measured as diffusivities, which we multiplied by our own heat capacities. For 19 oxide and nitride films the median was 0.8 too, but that range was 0.5 to 1.6, and it predicted the changes between one laboratory's films no better than assuming none. In–Zn and In–Ga–Zn oxides read 0.45 to 0.75, and no oxide of Hf or Zr could be checked. Other temperatures are nearly unchecked, and the cold values can be much lower still, as Si₃N₄'s was at 100 K.", "cautions": ["Some of these results are doubtful; see the notes after them."], "at_300_k_w_per_m_k": 0.874, "along_x_y_and_z_at_300_k_w_per_m_k": [0.842, 0.903, 0.879], "by_temperature_w_per_m_k": {"100 K": 0.439, "150 K": 0.6, "200 K": 0.721, "250 K": 0.81, "300 K": 0.874, "400 K": 0.955, "500 K": 1.0, "600 K": 1.03}, "notes_on_the_results": {"cautions": ["In this cell, some interpolated modes away from Γ are imaginary, and are left out."]}}, "dielectric_response": {"method": "Perturbation theory in r²SCAN+rVV10 by our DFT code, on a shifted 2×2×2 mesh, with the ions' part from the harmonic modes at Γ. One soft mode can dominate that part in a cell.", "known_error": "These weren't themselves checked against measurements. In 356 oxide cells both constants were a median 2% above those of a method in VASP, whose static constant erred by about 25% against measured oxides. That one was 1.6 to 1.8 times too high for five of nine films with much La or Zr, and only 0.4 to 0.6 of the four highest measured constants, those of Nb₂O₅, SrTa₂O₆, LaLuO₃ and a bismuth borate.", "electronic_dielectric_constant": 4.38, "static_dielectric_constant": 24.6, "mean_born_charges_e": {"Hf": 4.96, "O": -2.49, "Zr": 5.11}}, "run_times": ["r²SCAN+rVV10 relaxation, perturbation theory with a field and Allen–Feldman sums in our DFT code (99 atoms): 983 s on 16 vCPUs (AMD EPYC)."]}